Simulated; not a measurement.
{"formula": "C", "space_group": "Fd-3m", "property": "the optical frequencies, with the atoms that move in each", "method": {"name": "lattice dynamics at Γ, starting from the crystal as relaxed in PBE", "program": "our DFT code", "run_in": "PBE", "as_run": ["Our DFT code calculated the vibrations at Γ by perturbation theory in PBE, for the relaxed crystal."], "in_general": "The harmonic frequencies at the zone centre of the primitive cell are calculated in the ground state's own method and magnetic order, for a metal or an insulator. They leave out the longitudinal shift, anharmonicity and the rest of the zone, so they can't show that a crystal is stable. Against 15 or more crystals' measurements, r²SCAN's and HSE06's highest frequency was typically 2 or 3% off, more if soft. Our DFT code gives the force constants, or VASP the forces on displaced atoms, from which our own scripts take them. The scripts impose the crystal's symmetry and the acoustic sum rule, and find the modes."}, "notes": ["Our DFT code calculated the vibrations at Γ by perturbation theory in PBE, for the relaxed crystal."], "values": {"lowest_optical_vibration_at_Γ_in_cm⁻¹": 1290, "highest_vibration_at_Γ_without_the_longitudinal_shift_in_cm⁻¹": 1290}, "structure": {"origin_choice": 2, "cell": {"a": 3.572}, "sites": [["C", "8a", 0.125, 0.125, 0.125]], "relaxed_in": "PBE", "starting_structure": "a measured one from the Crystallography Open Database"}, "notes_on_the_results": {"notes": ["Optical vibrations at Γ in cm⁻¹: 1290 (×3).", "The root mean square of all the frequencies at Γ, with the three acoustic ones as zero, is 912 cm⁻¹."]}, "run_times": {"this_calculation": ["Our DFT code, PBE DFPT Γ-point phonons with their ground state (2 atoms, 9×9×9 k-mesh): 1 s on 4 vCPUs (Intel Xeon)."]}}